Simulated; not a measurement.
{"formula": "MgCoO3", "space_group": "P-1", "property": "dielectric response", "method": {"name": "r²SCAN+U (U = 2.3 eV on Co) finite displacements for the vibrations and the Born charges, by forces and Berry phases, and HSE06 perturbation theory for the electronic permittivity, at 0 K, in its magnetic order", "program": "dft", "known_error": "In our tests of this method on magnetic insulators in which HSE06 gave a value, most of them with a U, the electronic permittivity was typically 5% from the measured one (12 crystals, whose mean errors reached 10%), and the static one typically 7% (15, many measured at room temperature, whose mean errors reached 21%)."}, "notes": ["Perturbation theory here doesn't take r²SCAN with spin, so the electronic permittivity is HSE06's, on the same structure.", "The indices and the reflectance, at normal incidence, hold well below the gap and above the vibrations, and the polarisability is by Clausius and Mossotti's relation. A single permittivity is a mean over directions, and the single index and the reflectance follow from the mean electronic permittivity. The principal indices are listed lowest first, and the birefringence is their spread.", "Tensors have x along a and y in the plane of a and b, and a Born tensor is that of the atom at its site's listed position, with a row for each direction of the field. An element's sites are numbered in the structure's order.", "The listed frequencies are harmonic, at Γ and transverse, with each degenerate set given once. Stability away from Γ wasn't calculated.", "The remaining notes are on the crystal's structure and ground state.", "In our tests on oxides, the gap in r²SCAN with a U missed measured ones by 0.5 eV on average, and was about as often too wide as too narrow.", "r²SCAN+U can choose the wrong magnetic order, or give one to a crystal that really has none.", "With a U, an order of the d orbitals can distort a crystal far more than it really does."], "caution": "The crystal's structure or ground state is in some doubt; see the notes after the results.", "values": {"static_permittivity": 11.6, "electronic_permittivity": 5.97, "ionic_permittivity": 5.65, "refractive_index": 2.44, "principal_refractive_indices": [2.108, 2.581, 2.605], "birefringence": 0.497, "reflectance_below_the_gap": 0.176, "electronic_polarisability_Å3_per_formula_unit": 6.98, "static_permittivity_tensor": [[12.3, 0, -1.0], [0, 12.1, -1.4], [-1.0, -1.4, 10.4]], "electronic_permittivity_tensor": [[6.74, 0.02, -0.19], [0.02, 6.64, -0.33], [-0.19, -0.33, 4.51]], "born_charges_e": [{"site": "Mg", "mean": 2.43, "tensor": [[2.24, 0.32, -0.16], [-0.36, 2.06, -0.2], [-0.04, 0.02, 3.0]]}, {"site": "Co", "mean": 3.14, "tensor": [[3.91, 0.02, -0.01], [-0.05, 4.0, -0.37], [-0.23, -0.42, 1.5]]}, {"site": "O1", "mean": -1.91, "tensor": [[-2.4, -0.5, 0.82], [-0.31, -1.78, -0.33], [0.64, -0.18, -1.54]]}, {"site": "O2", "mean": -1.85, "tensor": [[-1.53, -0.08, -0.73], [0.26, -2.49, 0.18], [-0.47, 0.05, -1.53]]}, {"site": "O3", "mean": -1.81, "tensor": [[-2.22, 0.24, 0.09], [0.46, -1.79, 0.72], [0.09, 0.54, -1.43]]}], "infrared_active_frequencies_cm-1": [296, 307, 311, 398, 407, 417, 527, 554, 582, 596, 634, 638], "permittivity_that_each_adds": [0.23, 1.35, 0.32, 0.19, 0.24, 0.21, 1.3, 1.1, 0.17, 0.09, 0.22, 0.22], "other_optical_frequencies_cm-1": [271, 283, 314, 335, 345, 367, 415, 428, 436, 526, 536, 568, 637, 655, 687], "highest_polar_longitudinal_frequency_cm-1": 733}, "structure": {"cell": {"a": 4.863, "b": 4.878, "c": 5.303, "alpha": 116.74, "beta": 90.5, "gamma": 119.2}, "sites": [["Mg", "2i", 0.1429, 0.2796, 0.4202], ["Co", "2i", 0.3346, 0.6831, 0.0197], ["O", "2i", 0.0643, 0.7782, 0.2311], ["O", "2i", 0.2821, 0.824, 0.7667], ["O", "2i", 0.4546, 0.513, 0.2303]], "relaxed_in": "r²SCAN+U (U = 2.3 eV on Co)", "starting_structure": "a calculated one from the Materials Project"}, "ground_state": {"method": "r²SCAN+U", "program": "dft", "energy_above_hull_meV_per_atom": 97, "magnetic_order": "antiferromagnetic"}, "notes_on_the_results": {"notes": ["Of the 5.65 that the ions add to the mean permittivity, 1.35 comes from the vibration at 307 cm⁻¹ (kinetic energy 56% Mg and 43% O), 1.30 from that at 527 cm⁻¹ (71% O and 22% Co) and 1.10 from that at 554 cm⁻¹ (73% O and 25% Co). The lowest vibration that adds 0.1 or more is at 296 cm⁻¹ (68% Mg and 25% Co), and adds 0.23. The polar vibrations' mean frequency, weighted by what each adds and taken over inverse squares, is 406 cm⁻¹.", "The lowest optical vibration's kinetic energy is 48% Mg, 27% Co and 25% O, and the highest one's 99% O.", "The structure's symmetry forbids piezoelectricity.", "For comparison, the crystal was relaxed again and calculated wholly in PBEsol, with a U of 3.32 eV on Co. Its volume there is 0.1% smaller. Its gap on the k-mesh is then 1.02 eV. That gives a mean electronic permittivity of 8.05 and a static one of 14.2, with the lowest vibration at 259 cm⁻¹. That relaxation, and any run in PBEsol with phonons or Berry phases, count in this record's times, but not in its values.", "The remaining notes are on the crystal's structure and ground state.", "The crystal's relaxation began in space group R-3 with 10 atoms in the primitive cell, and didn't keep that symmetry.", "Learned potentials relaxed some other structures of this formula and put them higher, and DFT didn't calculate them, so one may still be lower."]}, "run_times": {"this_property": ["r²SCAN+U finite-difference Γ-point phonons with their ground state (10 atoms, 180 k-points, spin-polarised): 5.9 min on 16 vCPUs (AMD EPYC).", "r²SCAN+U single point with Berry-phase polarisation, 31 runs (10 atoms, 6×6×6 k-mesh, spin-polarised): 9 to 46 s each on 16 vCPUs, summing to 12 min.", "HSE06 single point (10 atoms, 48 k-points, spin-polarised): 5.4 min on 16 vCPUs (Intel Xeon).", "HSE06 DFPT permittivity and Born charges with their ground state (10 atoms, 48 k-points, further k-points of its own for the field's response, spin-polarised): 6.7 min on 16 vCPUs (Intel Xeon).", "PBEsol+U single point, 4 runs (10 atoms, spin-polarised): from 16 s (60 k-points, light settings) to 42 s (120 k-points) on 4 vCPUs (Intel Xeon), summing to 1.8 min.", "PBEsol+U search for the lowest filling of the orbitals, 2 runs (10 atoms, 3×3×3 k-mesh, spin-polarised, light settings): 16 to 64 s each on 4 vCPUs (Intel Xeon).", "PBEsol+U relaxation, 2 runs (10 atoms, spin-polarised): 26 s (120 k-points, 9 steps) and 32 s (448 k-points, 2 steps) on 16 vCPUs (Intel Xeon).", "PBEsol+U single point with band energies, 3 runs (10 atoms, 448 k-points, spin-polarised): from 27 s (bands at 30 k-points) to 59 s (bands at 374 k-points) on 16 vCPUs (Intel Xeon), summing to 1.9 min.", "PBEsol+U DFPT Γ-point phonons, permittivity and Born charges with their ground state (10 atoms, 294 k-points, further k-points of its own for the field's response, spin-polarised): 3.6 min on 16 vCPUs (Intel Xeon).", "Together these used 9.9 vCPU-hours."]}}